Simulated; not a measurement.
{"material": "rutile TiO₂ with 4 Sn for Ti in 8 formula units, with its cations in a quasi-random order, stress-free", "wanted": "its energy against competing phases", "series": ["rutile TiO₂ with 4 M for Ti in 8 formula units, with its cations in a quasi-random order, stress-free: M changes", "rutile TiO₂ with n times 1 Sn for Ti, with its cations in a quasi-random order, stress-free: the share changes"], "method": "Plane-wave PAW DFT in VASP 6.6.1 (a patched build, r10), at 0 K and without spin, in a neutral periodic cell, Ti₄Sn₄O₁₆. It has a cutoff of 600 eV, mostly the GW potentials, a correction for Pulay stress, and 16 k-points, moved a quarter of a step off Γ. Its cations' order is the one in that cell whose pair correlations are nearest to a random alloy's. The learned potential PET-MAD searched for distortions from 34 shaken starts, and PBEsol relaxed its lowest minimum. As the cell repeats, its added Sn atoms form an endless network of sites under 4.7 Å apart. Each functional relaxed the atoms and the lattice itself, and went on downhill wherever a vibration at Γ was unstable, alone or with a strain, whose stiffness was taken from the learned potential. So only distortions with this cell's period were tried. Each other phase has its own search and relaxations, in a cell and on a k-mesh of its own. The α-PbO₂-type and brookite cells had no test of their vibrations in DFT. HSE06's energies are for the r²SCAN+rVV10 structures, as PBEsol's on a fine k-mesh plus the hybrid's change from it on a coarse one.", "definitions": "A formula unit is that of the undoped host, TiO₂, with its share of any added or missing atoms. Energies have no zero-point or thermal part, and no surfaces. A cell's framework is the bonds of the cations on Ti's sites, up to 1.3 times each one's mean length. The cell counts as its phase while it keeps most of the ideal framework's bonds, gains few others, and keeps roughly its shape, so it may be tilted, distorted, or rebuilt around a dopant. Coordinations are Hoppe's effective ones. Other compounds of these elements, which weren't tried, may lie lower.", "known_errors": ["Against measurements, where the first method is judged by marks that were set beforehand.", "The enthalpy from undoped rutile to anatase, brookite and α-PbO₂-type TiO₂, in r²SCAN+rVV10, PBEsol, the LDA and HSE06: 3 changes are off by 169%, 287%, 240% and 305% of their mean size (mark 50%); the sign is right in 0, 0, 0 and 0 of 3 (mark 100%). That misses.", "No energy of splitting has a check against measurements.", "Every method here puts undoped anatase, brookite and α-PbO₂-type TiO₂ below rutile, though all three are measured to lie above it.", "In four cases, finer k-meshes moved these energies by up to 1.5 meV per formula unit (6% of that difference), and HSE06's by up to 4 meV (1% of that one).", "A doped cell is one arrangement, and not an average over them. So the arrangement, and the cell's shape, can decide the sign of a change, and of a trend with the share.", "The learned potential slightly favours polar forms. Of the first 135 cells that were searched again from another seed, two ended lower, by 1 and 4 meV per formula unit. "], "a_formula_unit_could_split_into": {"rutile TiO₂": 0.5, "rutile SnO₂": 0.5}, "the anatase phase's energy over the rutile one's, in meV per formula unit": {"r²SCAN+rVV10": 142.2, "PBEsol": 66.4, "LDA": 102.3, "HSE06": 46.3, "methods_agree_on_the_sign": "yes"}, "the α-PbO₂-type phase's energy over the rutile one's, in meV per formula unit": {"r²SCAN+rVV10": -16.5, "PBEsol": -14.3, "LDA": -23.4, "HSE06": 2.6, "methods_agree_on_the_sign": "no"}, "the brookite phase's energy over the rutile one's, in meV per formula unit": {"r²SCAN+rVV10": 83.3, "PBEsol": 53.0, "LDA": 65.3, "HSE06": 55.8, "methods_agree_on_the_sign": "yes"}, "its energy over the compounds into which it could split, in meV per formula unit": {"r²SCAN+rVV10": 82.2, "PBEsol": 84.3, "LDA": 91.5, "HSE06": 81.2, "methods_agree_on_the_sign": "yes"}, "changes": {"from": "rutile TiO₂, stress-free", "the anatase phase's energy over the rutile one's, in meV per formula unit": {"r²SCAN+rVV10": 146.5, "PBEsol": 129.2, "LDA": 136.9, "HSE06": 137.6, "methods_agree_on_the_sign": "yes"}, "the α-PbO₂-type phase's energy over the rutile one's, in meV per formula unit": {"r²SCAN+rVV10": 10.1, "PBEsol": 8.1, "LDA": 5.1, "HSE06": 8.8, "methods_agree_on_the_sign": "yes"}, "the brookite phase's energy over the rutile one's, in meV per formula unit": {"r²SCAN+rVV10": 99.0, "PBEsol": 94.3, "LDA": 96.7, "HSE06": 96.6, "methods_agree_on_the_sign": "yes"}}, "each_phase_in_r²SCAN+rVV10": {"rutile": {"space_group": "Cm", "a_b_c_A": [4.675, 4.675, 3.079], "volume_per_formula_unit_A3": 33.64, "mean_bond_A_and_coordination": {"Ti": [1.961, 5.8], "Sn": [2.051, 6.0]}, "framework's_bonds": {"ideal": 48, "lost": 0, "new": 0}, "largest_shift_from_an_ideal_site_A": 0.15, "HSE06_gap_eV": 3.58}, "anatase": {"space_group": "P222_1", "a_b_c_A": [3.867, 3.867, 10.014], "volume_per_formula_unit_A3": 37.45, "mean_bond_A_and_coordination": {"Sn": [2.042, 5.9], "Ti": [1.963, 6.0]}, "framework's_bonds": {"ideal": 48, "lost": 0, "new": 0}, "largest_shift_from_an_ideal_site_A": 0.15, "HSE06_gap_eV": 3.85}, "α-PbO₂-type": {"space_group": "P1", "a_b_c_A": [4.641, 5.631, 5.045], "volume_per_formula_unit_A3": 32.96, "mean_bond_A_and_coordination": {"Ti": [1.952, 5.6], "Sn": [2.054, 5.9]}, "framework's_bonds": {"ideal": 48, "lost": 0, "new": 0}, "largest_shift_from_an_ideal_site_A": 0.13, "HSE06_gap_eV": 4.32}, "brookite": {"space_group": "P1", "a_b_c_A": [9.425, 5.575, 5.306], "volume_per_formula_unit_A3": 34.84, "mean_bond_A_and_coordination": {"Sn": [2.05, 6.0], "Ti": [1.959, 5.8]}, "framework's_bonds": {"ideal": 48, "lost": 0, "new": 0}, "largest_shift_from_an_ideal_site_A": 0.17, "HSE06_gap_eV": 4.35}, "rutile TiO₂": {"space_group": "P4_2/mnm", "a_b_c_A": [4.584, 4.584, 2.951], "volume_per_formula_unit_A3": 31.0, "mean_bond_A_and_coordination": {"Ti": [1.954, 6.0]}, "framework's_bonds": {"ideal": 48, "lost": 0, "new": 0}, "largest_shift_from_an_ideal_site_A": 0.0, "HSE06_gap_eV": 3.4}, "rutile SnO₂": {"space_group": "P4_2/mnm", "a_b_c_A": [4.747, 4.747, 3.201], "volume_per_formula_unit_A3": 36.07, "mean_bond_A_and_coordination": {"Sn": [2.061, 6.0]}, "framework's_bonds": {"ideal": 48, "lost": 0, "new": 0}, "largest_shift_from_an_ideal_site_A": 0.01, "HSE06_gap_eV": 2.91}}, "run_times": ["a search with the learned potential PET-MAD, 6 runs (24 atoms): 56 to 97 s each on 16 vCPUs (AMD EPYC, Intel Xeon).", "PBEsol relaxation in VASP, 14 runs (24 atoms): 62 to 585 s each on 16 vCPUs (AMD EPYC, Intel Xeon).", "PBEsol forces on displaced atoms in VASP, 19 runs (24 atoms): 512 to 1,561 s each on 16 vCPUs (AMD EPYC, Intel Xeon).", "r²SCAN+rVV10 relaxation in VASP, 7 runs (24 atoms): 325 to 1,492 s each on 16 vCPUs (AMD EPYC, Intel Xeon).", "PBEsol permittivity and Born charges by perturbation theory in VASP, 5 runs (24 atoms): 1,084 to 1,641 s each on 16 vCPUs (AMD EPYC).", "r²SCAN+rVV10 forces on displaced atoms in VASP, 12 runs (24 atoms): 407 to 1,612 s each on 16 vCPUs (AMD EPYC, Intel Xeon).", "r²SCAN+rVV10 relaxation under constant forces in VASP, 2 runs (24 atoms): 1,101 to 1,331 s each on 16 vCPUs (AMD EPYC).", "r²SCAN+rVV10 levels on a fine mesh in VASP (24 atoms): 490 s on 16 vCPUs (Intel Xeon).", "PBEsol relaxation under constant forces in VASP, 2 runs (24 atoms): 233 to 238 s each on 16 vCPUs (AMD EPYC).", "PBEsol levels on a fine mesh in VASP, 7 runs (24 atoms): 194 to 382 s each on 16 vCPUs (AMD EPYC, Intel Xeon).", "LDA relaxation in VASP, 6 runs (24 atoms): 66 to 877 s each on 16 vCPUs (AMD EPYC, Intel Xeon).", "LDA forces on displaced atoms in VASP, 6 runs (24 atoms): 149 to 1,466 s each on 16 vCPUs (AMD EPYC, Intel Xeon).", "LDA permittivity and Born charges by perturbation theory in VASP (24 atoms): 1,584 s on 16 vCPUs (AMD EPYC).", "LDA relaxation under constant forces in VASP, 2 runs (24 atoms): 206 to 280 s each on 16 vCPUs (AMD EPYC, Intel Xeon).", "LDA levels on a fine mesh in VASP (24 atoms): 203 s on 16 vCPUs (AMD EPYC).", "HSE06 single point in VASP, 6 runs (24 atoms): 532 to 1,089 s each on 32 vCPUs (AMD EPYC, Intel Xeon).", "dielectric-dependent hybrid single point in VASP (24 atoms): 1,003 s on 32 vCPUs (AMD EPYC)."]}